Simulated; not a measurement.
{"formula": "EuCdPb", "space_group": "P6_3mc", "property": "Mössbauer parameters", "of": {"nucleus": "151Eu"}, "method": {"name": "r²SCAN", "program": "dft", "known_error": "In our tests its isomer shifts missed 26 measured ones by 1.3 mm/s on average, of a range of 14."}, "notes": ["The parameters are for atoms at rest. Velocities are for the γ ray of 21.54 keV. The coupling is eQVzz, for the ground level's tabulated quadrupole moment Q of +903 mb (Stone, IAEA, INDC(NDS)-0833, 2021).", "The isomer shift is against EuF₃, from the density at the nucleus by a straight line that is fitted to the measured shifts of 26 sites. It spreads the shifts of Eu(II) about half as widely again as they are measured. For Eu(III) it has held only in oxides and a fluoride. Beside Cl and Br, r²SCAN left that ion partly divalent, and its shift 4 mm/s too low. We haven't compared this nucleus's calculated couplings with measured ones.", "Spin–orbit coupling is left out, which can move the gradients at and beside Eu and Pb. In our tests it moved some heavy elements' by next to nothing, and Bi's in Bi₂Se₃ by over half.", "The gradients are those of the magnetic state, whose order, uneven filling of the orbitals or slight distortion can give a site a gradient or an asymmetry that the structure's symmetry forbids.", "In a metal, Eu that is really trivalent or of intermediate valence can come out too nearly divalent, with a shift that is several mm/s too low.", "The remaining notes are on the crystal's structure and ground state.", "r²SCAN puts Eu's filled 4f levels too high, which narrows the gap of a compound of divalent Eu or closes it, and its volume can be 5% too small.", "r²SCAN can choose the wrong magnetic order in a metal."], "caution": "Some of these results are doubtful; see the notes after them.", "values": {"sites": {"Eu": {"isomer_shift_mm_per_s": -11.0, "quadrupole_coupling_mm_per_s": -0.18, "Vzz_1e21_V_per_m2": -0.143, "asymmetry": 0, "Vzz_axis": "along c"}}}, "structure": {"cell": {"a": 5.025, "c": 7.967}, "sites": [["Eu", "2a", 0, 0, 0], ["Cd", "2b", "1/3", "2/3", 0.2009], ["Pb", "2b", "1/3", "2/3", 0.7917]], "relaxed_in": "r²SCAN", "starting_structure": "a calculated one from the Materials Project"}, "ground_state": {"method": "r²SCAN", "program": "dft", "energy_above_hull_meV_per_atom": 0, "magnetic_order": "ferromagnetic", "kind_of_order_is_decided_in_this_method": false}, "notes_on_the_results": {"notes": ["At Eu, a coarser mesh of k-points changes the quadrupole coupling by 0.01 mm/s.", "No hyperfine field is given, since in our tests at Eu and Gd its contact part was 3 to 8 times the whole measured field.", "The remaining notes are on the crystal's structure and ground state.", "Learned potentials relaxed some other structures of this formula and put them higher, and DFT didn't calculate them, so one may still be lower.", "The magnetic order is undecided, since the lowest states are too close to rank with confidence.", "Spin–orbit coupling takes the ground state's density of states at the Fermi level from 0.13 to 0.20 per eV per atom."]}, "run_times": {"this_property": ["r²SCAN single point with electric field gradients, 2 runs (6 atoms, spin-polarised): 42 s (1,352 k-points) and 72 s (2,816 k-points) on 16 vCPUs (AMD EPYC)."]}}